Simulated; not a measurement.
{"formula": "Y6TeSe5", "space_group": "C2/m", "property": "band gap", "method": {"name": "HSE06, without phonons or spin–orbit coupling, but for the values that name the coupling", "program": "dft", "known_error": "In our tests HSE06 closed several narrow gaps, of up to 0.3 eV, and an optical one of 0.75 eV. A zero can also be false where the real crystal has a lower symmetry."}, "notes": ["The calculation keeps the crystal's symmetry, so it could miss a gap that needs orbitals or charges to order, or atoms to pair."], "structure": {"cell": {"a": 7.129, "b": 12.326, "c": 7.12, "beta": 109.57}, "sites": [["Y", "4i", 0.2608, 0, 0.7371], ["Y", "8j", 0.2361, 0.3264, 0.7287], ["Te", "2a", 0, 0, 0], ["Se", "2d", 0, 0.5, 0.5], ["Se", "4g", 0, 0.3316, 0], ["Se", "4h", 0, 0.1591, 0.5]], "relaxed_in": "r²SCAN+rVV10", "starting_structure": "a calculated one from the Alexandria database"}, "values": {"band_gap_eV": 0.0, "band_gap_with_spin_orbit_eV": 0.0}, "ground_state": {"method": "r²SCAN+rVV10", "program": "dft", "energy_above_hull_meV_per_atom": 28, "band_gap_eV": 0.0, "band_gap_with_spin_orbit_eV": 0.0, "magnetic_order": "none"}, "notes_on_the_results": {"notes": ["When HSE06 is made self-consistent with spin–orbit coupling, there is still no gap."]}, "run_times": {"this_property": ["HSE06 single point with band energies (12 atoms, 63 k-points, bands at 10 k-points): 41 s on 16 vCPUs (AMD EPYC).", "r²SCAN+SOC single point with band energies (12 atoms, 96 k-points, with a search for the band edges over many further k-points): 53 s on 16 vCPUs (AMD EPYC).", "HSE06+SOC single point with band energies (12 atoms, 63 k-points, bands at 3 k-points): 3.4 min on 32 vCPUs (AMD EPYC).", "r²SCAN single point (12 atoms, 32 k-points): 9 s on 4 vCPUs (AMD EPYC).", "r²SCAN single point (12 atoms, 288 k-points): 14 s on 16 vCPUs (AMD EPYC).", "r²SCAN single point with band energies (12 atoms, 180 k-points, bands at 241 k-points): 20 s on 16 vCPUs (AMD EPYC).", "Together these used 2.4 vCPU-hours."]}}